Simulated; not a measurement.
{"formula": "Ca3Cr2Si3O12", "space_group": "Ia-3d", "property": "the elastic constants, and the bulk, shear and Young's moduli", "method": {"name": "small strains, starting from the crystal as relaxed in AM05", "program": "VASP 6.6.1", "run_in": "AM05", "as_run": ["VASP strained the relaxed crystal, in AM05."], "in_general": "The cell is strained slightly along each independent direction, its atoms are relaxed, and the elastic constants are read from the stresses, in the ground state's own method and magnetic order. The moduli are Hill's means for a dense polycrystal at 0 K. They say how a perfect crystal gives at first, and nothing of when it yields or breaks. Our DFT code, VASP or ABINIT gives the forces and stresses, and our own scripts fit the constants to them. Outside our DFT code they also relax the atoms, and they correct VASP's stress for its cutoff."}, "notes": ["VASP strained the relaxed crystal, in AM05."], "structure": {"cell": {"a": 11.995}, "sites": [["Ca", "24c", 0.125, 0, 0.25], ["Cr", "16a", 0, 0, 0], ["Si", "24d", 0.375, 0, 0.25], ["O", "96h", 0.0385, 0.0476, 0.6539]], "relaxed_in": "AM05", "starting_structure": "a measured one from the Crystallography Open Database"}, "values": {"bulk_modulus_in_GPa": 150, "shear_modulus_in_GPa": 88, "Young's_modulus_in_GPa": 220}, "notes_on_the_results": {"notes": ["Elastic constants in GPa (atoms relaxed under strains of about 1%): C₁₁ = 286, C₁₂ = 82.0, C₄₄ = 78.9.", "A polycrystal, by Hill's mean: bulk modulus 150 GPa, shear modulus 87.5 GPa, Young's modulus 220 GPa, Poisson's ratio 0.26."]}, "run_times": {"this_calculation": ["The learned potential PET-OMat, finite-difference Hessian to precondition DFT's relaxation, 3 runs (80 atoms): 12 to 22 s each on 4 vCPUs (Intel Xeon), summing to 55 s.", "VASP, AM05 relaxation in a fixed cell for the elastic constants, 3 runs (80 atoms, 3×3×3 k-mesh, spin-polarised): from 36 min (2 steps) to 86 min (3 steps) on 32 vCPUs, summing to 2.8 h.", "Together these used 90 vCPU-hours."]}}